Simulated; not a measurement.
{"formula": "MgCdO2", "space_group": "R-3m", "property": "band gap's change with temperature", "method": {"name": "the non-adiabatic theory of Allen, Heine and Cardona, with r²SCAN's electrons and harmonic phonons from displaced atoms in a supercell, and a learned potential's thermal expansion", "program": "VASP 6.6.1, with our DFT code for the Born charges, the electronic permittivity and the expansion's effect on the gap; UPET 0.3.1 for the learned potentials; phonopy 4.13.0 to test the phonons; and our own scripts for the force constants, the longest polar waves, Fröhlich's estimate and the expansion", "known_error": "In our tests on tetrahedral group IV, III–V and II–VI semiconductors, 12 slopes near 300 K were typically 12% off measurement, mostly too gentle, and 15 zero-point shifts 40% off (most against the values in Miglio et al., arXiv:2011.12765), mostly too large in size, but other crystals may err far more: in LiH the method missed nearly all of the gap's measured fall from 0 to 300 K."}, "notes": ["Each shift, and each change of the cell, is from the static crystal, whose atoms are at rest. A band edge's shift is positive upward in energy. The edges' wave vectors are the ground state's, and a real or warm crystal may order its valleys otherwise. Excitons, spin–orbit coupling and the phonons' anharmonicity are left out.", "The thermal expansion is by the quasi-harmonic approximation to first order, in the learned potential PET-OMAD, on a structure that the potential relaxed and DFT didn't. Its strains are put on the cell that is given, and DFT gives their effect on the gap.", "Such potentials' expansions are typically 10 to 20% off measurement, and sometimes far more, and they often err on which axis expands more.", "The phonons were calculated in one supercell, of 128 atoms and with one wave vector for its electrons, and interpolated to a mesh of 32×32×32, with a correction for longer polar waves.", "A broadening of the levels by 20 meV leaves the polar phonons' part of the slope unsure by about 20%, and usually too steep.", "Fröhlich's binding, αħω, is what the field of the polar phonons alone would give a carrier at its band edge, and is only for comparison. Its mass is the square of the mean of √m over directions and over the edge's bands, a polar phonon's energy from the edge.", "A band edge's k is in the reciprocal vectors of the cell that is given.", "The gap at 300 K is the ground state's gap plus the shift, so it has that gap's error.", "The remaining notes are on the crystal's structure and ground state.", "The gap of an oxide of Zn, Cd, In or tetravalent Sn in r²SCAN is often half the real one."], "caution": "Some of these results are doubtful; see the notes after them.", "values": {"slope_at_300_K_meV_per_K": -0.67, "zero_point_shift_meV": -405, "shift_at_300_K_meV": -504, "change_from_0_to_300_K_meV": -99, "band_gap_at_300_K_in_r²SCAN_eV": 1.56, "by_vibrations_at_a_fixed_lattice": {"slope_at_300_K_meV_per_K": -0.5, "zero_point_shift_meV": -364, "shift_at_300_K_meV": -433}, "by_thermal_expansion": {"slope_at_300_K_meV_per_K": -0.18, "zero_point_shift_meV": -41, "shift_at_300_K_meV": -71}, "valence_edge_at_a_fixed_lattice": {"at": "a point near k = (0.19, 0.19, 0)", "slope_at_300_K_meV_per_K": 0.26, "zero_point_shift_meV": 241, "shift_at_300_K_meV": 275}, "conduction_edge_at_a_fixed_lattice": {"at": "Γ", "slope_at_300_K_meV_per_K": -0.24, "zero_point_shift_meV": -123, "shift_at_300_K_meV": -158}, "frohlich_coupling": {"hole": 3.4, "electron": 1.2}, "frohlich_binding_meV": {"hole": 229, "electron": 84}, "frohlich_mass_m_e": {"hole": 1.9, "electron": 0.26}, "mean_electronic_permittivity": 4.2, "mean_static_permittivity": 14.7, "mean_polar_phonon_meV": 68, "mean_phonon_meV": 37, "rms_displacement_along_one_axis_pm": {"O": {"0 K": 5.5, "300 K": 7.5}, "Mg": {"0 K": 5.0, "300 K": 7.3}, "Cd": {"0 K": 3.5, "300 K": 7.0}}, "volume_change_in_a_learned_potential_percent": {"0 K": 0.94, "300 K": 1.6}, "axes_change_at_300_K_in_a_learned_potential_percent": {"a": 0.92, "c": -0.25}}, "structure": {"cell": {"a": 3.139, "c": 15.717}, "sites": [["Mg", "3a", 0, 0, 0], ["Cd", "3b", 0, 0, 0.5], ["O", "6c", 0, 0, 0.2604]], "relaxed_in": "r²SCAN", "starting_structure": "a calculated one from the Open Quantum Materials Database"}, "ground_state": {"method": "r²SCAN", "program": "our DFT code", "energy_above_hull_meV_per_atom": 59, "band_gap_eV": 2.06, "magnetic_order": "none"}, "notes_on_the_results": {"notes": ["A second learned potential, PET-MAD, gives its own expansion, likewise of a structure that it relaxed, which moves the gap by −40 meV at 0 K and −68 meV at 300 K, with a slope of −0.158 meV/K.", "Halving that mesh moves the shifts at 0 and 300 K by 12 and 9 meV, and the slope by 0.02 meV/K.", "Another valley lies close to the valence edge, and may shift differently.", "In VASP's runs for the vibrations, the gap between the wave vectors of the ground state's edges is 2.04 eV before any shift."]}, "run_times": {"this_property": ["Our DFT code, r²SCAN single point, 8 runs (4 atoms): from 4 s (432 k-points) to 6 s (864 k-points) on 4 vCPUs, summing to 46 s.", "Our DFT code, r²SCAN DFPT permittivity and Born charges with their ground state (4 atoms, 432 k-points, further k-points of its own for the field's response): 19 s on 4 vCPUs (AMD EPYC).", "The learned potential PET-OMAD, relaxation, and quasi-harmonic phonons in supercells (4-atom unit cell): 48 s on 4 vCPUs (AMD EPYC).", "Our DFT code, r²SCAN single point with band energies, 7 runs (4 atoms, bands at 70 k-points): from 4 s (196 k-points) to 6 s (256 k-points) on 4 vCPUs (AMD EPYC), summing to 34 s.", "The learned potential PET-MAD, relaxation, and quasi-harmonic phonons in supercells (4-atom unit cell): 52 s on 4 vCPUs (AMD EPYC).", "Our DFT code, r²SCAN single point with band energies, 4 runs (4 atoms, 256 k-points): from 5 s (bands at 1 k-point) to 6 s (bands at 15 k-points) on 4 vCPUs (AMD EPYC), summing to 21 s."]}}